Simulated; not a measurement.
{"formula": "MnRh4In3", "space_group": "P4/mmm", "property": "optical response and colour of a metal", "method": {"name": "r²SCAN", "program": "dft", "known_error": "In our tests on 21 metals, its reflectance near 633 nm missed the measured one by 4 percentage points in the median, but by 19 to 28 in copper, TiN and AuAl₂, and in an earlier test by 38 in VN."}, "notes": ["The spectrum is that of independent particles, without local fields or spin–orbit coupling. The free electrons' damping isn't calculated, but taken as 0.1 eV. The transitions between bands are smeared by 0.1 eV, and their lifetimes, which would smooth peaks and dips, are left out.", "A reflectance is a flat surface's at normal incidence, and the colour is that of its mirror reflection in daylight. They and ε are means over polarisations. The film is free-standing and has that mean ε, and the sunlight is AM1.5G. The sphere is far smaller than the wavelength, and a value for a range is a mean over photon energy.", "These are the figures of the magnetic order that is given, and can change much with that order. The plasma energy and colour can be far off if the moments are false.", "The lowest plasmon is taken as the first energy at which ε₁ rises through zero with an ε₂ under 2, or under 5 if that zero is sharp. The strongest peak of energy loss can lie far higher. Over 8 eV ε₁ often grazes zero, so the plasmon can be many eV wide, and another zero could have counted. Its energy hasn't been tested against measurement.", "The remaining notes are on the crystal's structure and ground state.", "r²SCAN can give a metal moments that are too large, or that the real one lacks, and can choose the wrong order."], "values": {"unscreened_plasma_energy_of_free_electrons_eV": 4.08, "least_unscreened_plasma_energy_over_polarisations_eV": 3.97, "polarisation_of_plasmon_and_onset": "none, as they are those of the mean ε", "lowest_plasmon_eV": 12.76, "interband_onset_eV": null, "reflectance_percent": {"450 nm": 47, "550 nm": 51, "633 nm": 53, "650 nm": 53}, "permittivity_at_633_nm": {"ε1": 0.87, "ε2": 20}, "interband_ε2": {"0.5 eV": 28, "0.75 eV": 26, "1 eV": 29, "1.25 eV": 25, "1.5 eV": 21, "2 eV": 19, "3 eV": 13, "5 eV": 8.0}, "colour_CIELAB": {"L*": 76, "a*": 0, "b*": 4, "C*": 4}, "sunlight_absorbed_by_an_opaque_piece_percent": 46, "daylight_through_a_10_nm_film_percent": 26, "width_of_hyperbolic_range_eV": 0.0, "absorption_of_a_small_sphere_in_water_um2_per_um3": {"400 to 700 nm": 16, "700 to 1350 nm": 5.6}, "mean_interband_ε2_from_800_to_2500_nm": 26}, "structure": {"cell": {"a": 4.474, "c": 6.338}, "sites": [["Mn", "1a", 0, 0, 0], ["Rh", "4i", 0, 0.5, 0.2471], ["In", "1b", 0, 0, 0.5], ["In", "1c", 0.5, 0.5, 0], ["In", "1d", 0.5, 0.5, 0.5]], "relaxed_in": "r²SCAN", "starting_structure": "a calculated one from the Alexandria database"}, "ground_state": {"method": "r²SCAN", "program": "dft", "energy_above_hull_meV_per_atom": 0, "magnetic_order": "ferromagnetic"}, "notes_on_the_results": {"notes": ["The free electrons' plasma energy is 4.08 eV (4.1 across c and 4.0 along c). The mean ε₁ first rises through zero at 0.75 eV, but with an ε₂ of 30 that is too damped to count as a plasmon. The lowest zero that is sharp, or has little loss, is the plasmon at 12.76 eV.", "Up to 8 eV, the mean ε₂ of the transitions between bands has local peaks of 30 at 1.0 eV and 7.7 at 7.0 eV. It is already over 1 at 0.3 eV, the lowest energy that is looked at, so no onset is given. A clear window, in which it stays under 1 just above the plasmon, is looked for only where the plasmon lies under 5 eV.", "At 633 nm, by axis, ε is −0.34 + 19i across c and 3.3 + 21i along c.", "The absorption of a small sphere of it in water has no strong, clear peak between 0.5 and 5 eV, but rises to 46 μm² per μm³ by 5 eV. The sphere's plasmon needs ε₁ near −3.5 and a small ε₂.", "From 2.75 eV to 3.21 eV, ε₁ is negative for one polarisation and positive for another, and that is the widest of several such stretches. But to count as hyperbolic it has to be larger in size than ε₂ in both, and no such range is 0.05 eV wide. Within that stretch it comes nearest at 3.03 eV, where ε is 0.50 + 12i across c and −0.59 + 13i along c."]}, "run_times": {"this_property": ["r²SCAN single point with independent-particle optics (8 atoms, 784 k-points, 196-point k-mesh for the optics, 130 bands, k·p interpolation between the k-points, spin-polarised): 2.1 min on 4 vCPUs (AMD EPYC)."]}}